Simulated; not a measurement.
{"formula": "Na2PdSe2", "space_group": "Immm", "property": "refractive index and optical absorption", "method": {"name": "r²SCAN by independent particles, moved to HSE06's gap, without excitons, local fields, phonons or spin–orbit coupling", "program": "dft", "known_error": "In our tests on 54 crystals with direct gaps over 1.2 eV, it missed the refractive index measured below the gap by 3% on average, while Abbe numbers were about a quarter too high, and absorption near the edge was often only half the measured."}, "notes": ["The onsets share the error of HSE06's gap. In our tests on nine compounds of Pd, Pt or Ir without moments, none an oxide, fluoride or chloride, HSE06 missed the measured gap by 0.3 eV on average, either way.", "Coordinates of k are in the reciprocal axes of the conventional cell."], "caution": "Some of these results are doubtful; see the notes after them.", "values": {"refractive_index_at_long_wavelengths": 2.65, "electronic_permittivity": 7.2, "refractive_index_at_589_nm": 3.42, "refractive_index_at_589_nm_by_polarisation": {"along a": 3.94, "along b": 4.17, "along c": 2.16}, "birefringence_at_long_wavelengths": 0.957, "birefringence_at_589_nm": 2.011, "abbe_number": null, "onset_of_direct_absorption_at_1_per_μm_eV": 1.98, "onset_above_band_gap_eV": 0.92, "onset_of_direct_absorption_at_10_per_μm_eV": 2.07, "direct_absorption_at_589_nm_per_μm": 12, "efficiency_of_an_ideal_solar_cell_0.5_μm_thick_by_direct_absorption_percent": 11.0}, "structure": {"cell": {"a": 3.669, "b": 7.009, "c": 8.663}, "sites": [["Na", "4i", 0, 0, 0.2962], ["Pd", "2b", 0, 0.5, 0.5], ["Se", "4g", 0, 0.2386, 0]], "relaxed_in": "r²SCAN", "starting_structure": "a calculated one from the Alexandria database"}, "ground_state": {"method": "r²SCAN", "program": "dft", "energy_above_hull_meV_per_atom": 14, "magnetic_order": "none"}, "notes_on_the_results": {"notes": ["Every transition is moved up by 0.71 eV, which makes the least direct gap 1.84 eV, as in HSE06. The band gap in HSE06 is 1.06 eV, and without phonons nothing is absorbed between the two.", "The transition across r²SCAN's least direct gap, at a point near k = (0.27, 0.5, 0), is weak: its Kane energy 2|p|²/m is 0.02 eV, as a mean over polarisations (0.00 along a, 0.00 along b and 0.07 along c). The first transition at that point whose mean Kane energy is 1 eV or more lies 0.25 eV higher.", "Some polarisation reaches 1 per μm at 1.91 eV, and at 2.06 eV all of them do, a spread of 0.15 eV. By axis, it is first reached at 2.06 eV along a, 1.96 eV along b and 1.91 eV along c.", "Up to 9 eV, the mean ε₂, smoothed by 0.1 eV, has peaks of 9.6 at 2.8 eV, 8.6 at 3.3 eV and 5.9 at 4.7 eV.", "Light of 589 nm lies above the direct gap, so the index there is the real part of a complex one, which we haven't tested and which can change fast with the wavelength. The mean index rises by 0.0966 from 656 to 486 nm, for an Abbe number of 24.9, which doesn't count, since the crystal absorbs at or near those wavelengths.", "The mean indices, the absorption, its onsets and the efficiency are from n and k averaged over the three principal polarisations, whose permittivities are the eigenvalues of the complex tensor. The electronic permittivity is the mean of those eigenvalues in the static limit, and so needn't be the mean index squared. At 589 nm the three polarisations have indices of 2.16, 3.94 and 4.17, and coefficients 4πk/λ of 1.2, 2.0 and 33 per μm. Where the polarisations differ much, a real film or powder can be far from their mean, depending on its grains' size and orientation.", "Sunlight (AM1.5G) offers 45.1 mA/cm² above the band gap of 1.06 eV, of which a film 500 nm thick on a mirror, with no reflection at its front, absorbs 16.1 by direct transitions. With only the radiative loss of a perfect absorber with that gap, a film's efficiency would be 11.0%. With so indirect a gap a real film also absorbs with a phonon's help, as silicon does, and could be far more efficient.", "The remaining notes are on the crystal's structure and ground state.", "The crystal lies 14 meV per atom above another structure of this formula, one from the Materials Project in space group Cmc2_1.", "In r²SCAN, a gap as narrow as this crystal's is often half the real one, or less."]}, "run_times": {"this_property": ["HSE06 single point with band energies (5 atoms, 144 k-points, bands at 4 k-points): 20 s on 16 vCPUs (Intel Xeon).", "r²SCAN single point with independent-particle optics (5 atoms, 288 k-points, 144-point k-mesh for the optics, 61 bands, k·p interpolation between the k-points): 52 s on 4 vCPUs (Intel Xeon).", "r²SCAN single point with independent-particle optics (5 atoms, 288 k-points, 1 k-point for the optics, 13 empty bands): 11 s on 4 vCPUs (Intel Xeon).", "Together these used 9.5 vCPU-minutes."]}}